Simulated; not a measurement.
{"series": "Core levels after adsorption of SnF4 on the metals, nitrides and oxides that meet in selective deposition", "what_changes": "the surface", "about": "These values are gathered from the members' own records, and the series may have further members that aren't given here. A pair of members is compared in the methods that have both. The methods disagree on it if two put it in opposite orders, each by more than any stated margin, and it's otherwise too close to tell if one is within that margin. Signs are counted likewise. A percentage is null where the mean size is within the margin. Agreement between methods doesn't show that they're right.", "quantities": [{"quantity": "shift from free SnF4's Sn bonded to 4 F, in eV", "methods_and_checks": ["Plane-wave PAW DFT in VASP 6.6.1, as the difference of total energies with and without a core hole, corrected on a surface for the hole's periodic images. Each functional takes the same structure, which r²SCAN+rVV10 in our DFT code relaxed, mostly from a learned potential's proposal. Each element's binding energies are tied to one measured line, so the functionals' agreement on their size shows little, and it's their changes between members that test them. The runs have a frozen core, and on our test molecules r²SCAN's 2p shifts of Al, Si, P and S were on average 6 to 7% larger than all-electron PySCF's, by up to 0.6 eV, and some metals' were off by as large a share or more. A small shift whose initial- and final-state parts nearly cancel can be off by a larger one. A member with unlike atoms of an element gives the sort that its note names. Unless the quantity names an element, that atom can be of another element from one member to the next, as the one that binds comes first. Outside metals each face has its own zero, its vacuum level, so a change of binding energy between faces includes that of their potentials, and spectra wouldn't show it as it stands. Members can differ in their site and coverage, and their own records have the known errors."], "members": [{"member": "bare Cu(111)", "note": "3d5/2 of Sn in SnF4, bonded to 4 F; counted from free SnF4's Sn bonded to 4 F; its own record has a doubt; its sort is unchecked against measurements", "r²SCAN": -4.53, "RPBE": -4.61, "PBEsol": -4.49}, {"member": "hydroxylated α-Al₂O₃(0001), with 15.3 bridging OH per nm²", "note": "3d5/2 of Sn in SnF4, bonded to 4 F, and to 2 O of the surface; counted from free SnF4's Sn bonded to 4 F; its sort is unchecked against measurements", "r²SCAN": -4.91, "HSE06": -4.95, "PBEsol": -4.93}, {"member": "α-cristobalite SiO₂(101) with 4.9 single silanols per nm²", "note": "3d5/2 of Sn in SnF4, bonded to 4 F, and to 2 O of the surface; counted from free SnF4's Sn bonded to 4 F; its sort is unchecked against measurements", "r²SCAN": -2.18, "HSE06": -2.17, "PBEsol": -2.24}], "agreement": {"margin": 0.1, "all methods": {"on_each_member's_sign": {"agree": 3, "disagree": 0}, "on_each_pair's_order": {"agree": 3, "disagree": 0}}, "PBEsol against r²SCAN": {"on_each_member's_sign": {"agree": 3, "disagree": 0}, "on_each_pair's_order": {"agree": 3, "disagree": 0}, "mean_difference": -0.0133, "mean_absolute_difference_as_percent_of_the_mean_size": 1.0, "mean_absolute_difference_in_changes_between_members_as_percent_of_their_mean_size": 3.7}, "HSE06 against r²SCAN": {"on_each_member's_sign": {"agree": 2, "disagree": 0}, "on_each_pair's_order": {"agree": 1, "disagree": 0}, "mean_difference": -0.015, "mean_absolute_difference_as_percent_of_the_mean_size": 0.7, "mean_absolute_difference_in_changes_between_members_as_percent_of_their_mean_size": 1.8}}}, {"quantity": "shift from free SnF4's F bonded to Sn, in eV", "methods_and_checks": ["Plane-wave PAW DFT in VASP 6.6.1, as the difference of total energies with and without a core hole, corrected on a surface for the hole's periodic images. Each functional takes the same structure, which r²SCAN+rVV10 in our DFT code relaxed, mostly from a learned potential's proposal. Each element's binding energies are tied to one measured line, so the functionals' agreement on their size shows little, and it's their changes between members that test them. The runs have a frozen core, and on our test molecules r²SCAN's 2p shifts of Al, Si, P and S were on average 6 to 7% larger than all-electron PySCF's, by up to 0.6 eV, and some metals' were off by as large a share or more. A small shift whose initial- and final-state parts nearly cancel can be off by a larger one. A member with unlike atoms of an element gives the sort that its note names. Unless the quantity names an element, that atom can be of another element from one member to the next, as the one that binds comes first. Outside metals each face has its own zero, its vacuum level, so a change of binding energy between faces includes that of their potentials, and spectra wouldn't show it as it stands. Members can differ in their site and coverage, and their own records have the known errors."], "members": [{"member": "bare Cu(111)", "note": "1s of F in SnF4, bonded to Sn, and to 2 Cu of the surface; counted from free SnF4's F bonded to Sn; its own record has a doubt; its sort is unchecked against measurements", "r²SCAN": -4.43, "RPBE": -4.53, "PBEsol": -4.35}, {"member": "hydroxylated α-Al₂O₃(0001), with 15.3 bridging OH per nm²", "note": "1s of F in SnF4, bonded to Sn; the mean of 2 at -4.73 and 2 at -4.49 in r²SCAN; counted from free SnF4's F bonded to Sn; its sort is unchecked against measurements", "r²SCAN": -4.61, "HSE06": -4.7, "PBEsol": -4.6}, {"member": "α-cristobalite SiO₂(101) with 4.9 single silanols per nm²", "note": "1s of F in SnF4, bonded to Sn; the mean of 2 at -2.17 and 2 at -1.94 in r²SCAN; counted from free SnF4's F bonded to Sn; its sort is unchecked against measurements", "r²SCAN": -2.05, "HSE06": -2.09, "PBEsol": -2.07}], "agreement": {"margin": 0.1, "all methods": {"on_each_member's_sign": {"agree": 3, "disagree": 0}, "on_each_pair's_order": {"agree": 3, "disagree": 0}}, "PBEsol against r²SCAN": {"on_each_member's_sign": {"agree": 3, "disagree": 0}, "on_each_pair's_order": {"agree": 3, "disagree": 0}, "mean_difference": 0.0233, "mean_absolute_difference_as_percent_of_the_mean_size": 1.0, "mean_absolute_difference_in_changes_between_members_as_percent_of_their_mean_size": 3.9}, "HSE06 against r²SCAN": {"on_each_member's_sign": {"agree": 2, "disagree": 0}, "on_each_pair's_order": {"agree": 1, "disagree": 0}, "mean_difference": -0.065, "mean_absolute_difference_as_percent_of_the_mean_size": 2.0, "mean_absolute_difference_in_changes_between_members_as_percent_of_their_mean_size": 2.0}}}, {"quantity": "shift from the substrate's own line, of a surface atom that the species has changed, in eV", "methods_and_checks": ["Plane-wave PAW DFT in VASP 6.6.1, as the difference of total energies with and without a core hole, corrected on a surface for the hole's periodic images. Each functional takes the same structure, which r²SCAN+rVV10 in our DFT code relaxed, mostly from a learned potential's proposal. Each element's binding energies are tied to one measured line, so the functionals' agreement on their size shows little, and it's their changes between members that test them. The runs have a frozen core, and on our test molecules r²SCAN's 2p shifts of Al, Si, P and S were on average 6 to 7% larger than all-electron PySCF's, by up to 0.6 eV, and some metals' were off by as large a share or more. A small shift whose initial- and final-state parts nearly cancel can be off by a larger one. A member with unlike atoms of an element gives the sort that its note names. Unless the quantity names an element, that atom can be of another element from one member to the next, as the one that binds comes first. Outside metals each face has its own zero, its vacuum level, so a change of binding energy between faces includes that of their potentials, and spectra wouldn't show it as it stands. Members can differ in their site and coverage, and their own records have the known errors."], "members": [{"member": "bare Cu(111)", "note": "2p3/2 of surface Cu bonded to 9 Cu, and to F of the species; its own record has a doubt; its sort is unchecked against measurements", "r²SCAN": -0.4, "RPBE": -0.41, "PBEsol": -0.42}, {"member": "hydroxylated α-Al₂O₃(0001), with 15.3 bridging OH per nm²", "note": "1s of surface O bonded to H and Al, and to Sn of the species; its sort is unchecked against measurements", "r²SCAN": 1.69, "HSE06": 1.71, "PBEsol": 1.54}, {"member": "α-cristobalite SiO₂(101) with 4.9 single silanols per nm²", "note": "1s of surface O bonded to H and Si, and to Sn of the species; its sort is unchecked against measurements", "r²SCAN": 1.76, "HSE06": 1.78, "PBEsol": 1.66}], "agreement": {"margin": 0.1, "all methods": {"on_each_member's_sign": {"agree": 3, "disagree": 0}, "on_each_pair's_order": {"agree": 2, "disagree": 0, "too_close_to_tell": 1}}, "PBEsol against r²SCAN": {"on_each_member's_sign": {"agree": 3, "disagree": 0}, "on_each_pair's_order": {"agree": 2, "disagree": 0, "too_close_to_tell": 1}, "mean_difference": -0.09, "mean_absolute_difference_as_percent_of_the_mean_size": 7.0, "mean_absolute_difference_in_changes_between_members_as_percent_of_their_mean_size": 6.0}, "HSE06 against r²SCAN": {"on_each_member's_sign": {"agree": 2, "disagree": 0}, "on_each_pair's_order": {"agree": 0, "disagree": 0, "too_close_to_tell": 1}, "mean_difference": 0.02, "mean_absolute_difference_as_percent_of_the_mean_size": 1.2, "mean_absolute_difference_in_changes_between_members_as_percent_of_their_mean_size": null}}}, {"quantity": "Sn 3d5/2 binding energy from the clean face's vacuum level, in eV", "methods_and_checks": ["Plane-wave PAW DFT in VASP 6.6.1, as the difference of total energies with and without a core hole, corrected on a surface for the hole's periodic images. Each functional takes the same structure, which r²SCAN+rVV10 in our DFT code relaxed, mostly from a learned potential's proposal. Each element's binding energies are tied to one measured line, so the functionals' agreement on their size shows little, and it's their changes between members that test them. The runs have a frozen core, and on our test molecules r²SCAN's 2p shifts of Al, Si, P and S were on average 6 to 7% larger than all-electron PySCF's, by up to 0.6 eV, and some metals' were off by as large a share or more. A small shift whose initial- and final-state parts nearly cancel can be off by a larger one. A member with unlike atoms of an element gives the sort that its note names. Unless the quantity names an element, that atom can be of another element from one member to the next, as the one that binds comes first. Outside metals each face has its own zero, its vacuum level, so a change of binding energy between faces includes that of their potentials, and spectra wouldn't show it as it stands. Members can differ in their site and coverage, and their own records have the known errors."], "members": [{"member": "hydroxylated α-Al₂O₃(0001), with 15.3 bridging OH per nm²", "note": "3d5/2 of Sn in SnF4, bonded to 4 F, and to 2 O of the surface; its sort is unchecked against measurements", "r²SCAN": 491.21, "HSE06": 491.36, "PBEsol": 490.95}, {"member": "α-cristobalite SiO₂(101) with 4.9 single silanols per nm²", "note": "3d5/2 of Sn in SnF4, bonded to 4 F, and to 2 O of the surface; its sort is unchecked against measurements", "r²SCAN": 493.94, "HSE06": 494.14, "PBEsol": 493.64}], "agreement": {"margin": 0.1, "all methods": {"on_each_member's_sign": {"agree": 2, "disagree": 0}, "on_each_pair's_order": {"agree": 1, "disagree": 0}}, "HSE06 against r²SCAN": {"on_each_member's_sign": {"agree": 2, "disagree": 0}, "on_each_pair's_order": {"agree": 1, "disagree": 0}, "mean_difference": 0.175, "mean_absolute_difference_as_percent_of_the_mean_size": 0.0, "mean_absolute_difference_in_changes_between_members_as_percent_of_their_mean_size": 1.8}, "PBEsol against r²SCAN": {"on_each_member's_sign": {"agree": 2, "disagree": 0}, "on_each_pair's_order": {"agree": 1, "disagree": 0}, "mean_difference": -0.28, "mean_absolute_difference_as_percent_of_the_mean_size": 0.1, "mean_absolute_difference_in_changes_between_members_as_percent_of_their_mean_size": 1.5}}}, {"quantity": "F 1s binding energy from the clean face's vacuum level, in eV", "methods_and_checks": ["Plane-wave PAW DFT in VASP 6.6.1, as the difference of total energies with and without a core hole, corrected on a surface for the hole's periodic images. Each functional takes the same structure, which r²SCAN+rVV10 in our DFT code relaxed, mostly from a learned potential's proposal. Each element's binding energies are tied to one measured line, so the functionals' agreement on their size shows little, and it's their changes between members that test them. The runs have a frozen core, and on our test molecules r²SCAN's 2p shifts of Al, Si, P and S were on average 6 to 7% larger than all-electron PySCF's, by up to 0.6 eV, and some metals' were off by as large a share or more. A small shift whose initial- and final-state parts nearly cancel can be off by a larger one. A member with unlike atoms of an element gives the sort that its note names. Unless the quantity names an element, that atom can be of another element from one member to the next, as the one that binds comes first. Outside metals each face has its own zero, its vacuum level, so a change of binding energy between faces includes that of their potentials, and spectra wouldn't show it as it stands. Members can differ in their site and coverage, and their own records have the known errors."], "members": [{"member": "hydroxylated α-Al₂O₃(0001), with 15.3 bridging OH per nm²", "note": "1s of F in SnF4, bonded to Sn; the mean of 2 at 688.18 and 2 at 688.42 in r²SCAN; its sort is unchecked against measurements", "r²SCAN": 688.3, "HSE06": 688.2, "PBEsol": 688.3}, {"member": "α-cristobalite SiO₂(101) with 4.9 single silanols per nm²", "note": "1s of F in SnF4, bonded to Sn; the mean of 2 at 690.75 and 2 at 690.97 in r²SCAN; its sort is unchecked against measurements", "r²SCAN": 690.86, "HSE06": 690.82, "PBEsol": 690.83}], "agreement": {"margin": 0.1, "all methods": {"on_each_member's_sign": {"agree": 2, "disagree": 0}, "on_each_pair's_order": {"agree": 1, "disagree": 0}}, "HSE06 against r²SCAN": {"on_each_member's_sign": {"agree": 2, "disagree": 0}, "on_each_pair's_order": {"agree": 1, "disagree": 0}, "mean_difference": -0.07, "mean_absolute_difference_as_percent_of_the_mean_size": 0.0, "mean_absolute_difference_in_changes_between_members_as_percent_of_their_mean_size": 2.3}, "PBEsol against r²SCAN": {"on_each_member's_sign": {"agree": 2, "disagree": 0}, "on_each_pair's_order": {"agree": 1, "disagree": 0}, "mean_difference": -0.015, "mean_absolute_difference_as_percent_of_the_mean_size": 0.0, "mean_absolute_difference_in_changes_between_members_as_percent_of_their_mean_size": 1.2}}}]}